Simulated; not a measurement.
{"case": "In in place of Ga at the interface of Pd(001) on GaAs(001)", "method": "The results below are calculated by density functional theory, and not measured. Each follows the name of its functional. The learned potential PET-MAD relaxed 66 starting structures. From its lowest, r²SCAN in our DFT code (PAW, 500 eV, Gaussian smearing of 0.1 eV) relaxed 4 to 0.02 eV/Å on a shifted 3×3 k-mesh, and gave the listed sites' values on 5×5. The slab has a dipole correction. Its two ends are held, at the distance that PET-MAD's relaxation or else the clean cell gave, unless r²SCAN's stress across it was over 0.3 GPa and so reset that. HSE06, also in our DFT code, ran on the whole cell at r²SCAN's structures. Its value is its difference from r²SCAN on 2×2, added to r²SCAN's. Taking that on 2×2 with another shift instead moves the energies and shifts that are given by up to 0.02 eV. For 3 of HSE06's sites our DFT code warned that a state with a gap or unpaired electrons might lie lower, which wasn't pursued. Band edges are the bulk crystal's in the same functional, placed in the cell by the potential at its atoms. For the lower density, only each region's lowest site, and any undistorted rival of a distorted one, were relaxed again by r²SCAN in a wider cell, with spin where they had it and values on 3×3. The meshes leave a change of under about 0.03 eV between the densities unresolved. A site has spin only where a moment is given. Nothing has spin–orbit coupling.", "check_against_measurements": "Too few measurements were found to check this method on compounds: r²SCAN missed 5 measured shifts of the barrier, all but one by hydrogen at an unknown density, by 0.06 eV (root mean square), against 0.14 eV for guessing no change. At contacts on Si and Ge the same method failed its checks of both segregation energies and shifts. No measurement tested a segregation or partition energy at a contact on a compound, which site is lowest, the barriers themselves, or any value in HSE06 or at the lower density.", "numerical_checks": "In 24 cases at contacts, r²SCAN single points in VASP came within 0.08 eV of our DFT code's for one segregation energy each and any shift, and a finer k-mesh moved those by up to 0.04 eV. A longer search found no lower site for that energy but for a form of Se in Si that only a dense sheet can take. A slab thinner by a fifth moved four dopants' energies at one contact by up to 0.07 eV from the semiconductor's interior and 0.13 eV from the metal's.", "limits": "This is one ordered interface at 0 K, with one dopant atom in each cell. It has no steps, dislocations, vacancies, clusters or second phases, which can dominate a real sample, and nothing tests whether so much of the dopant would dissolve.", "interface": "Calculated figures here are r²SCAN's, unless another method is named. Pd (fcc, space group Fm-3m, with a = 3.91 Å before straining) is laid with its (001) face on GaAs(001), and its [1 0 0] direction along the semiconductor's [1 1 0]. The semiconductor has r²SCAN's own lattice, and the contact is strained to fit it, by +2.5% both along that direction and across it. This orientation was picked because it fits a small cell, and needn't be the one in which a real film grows. The GaAs ends in a plane of 4 Ga. The next plane has 8 Pd, and the one over it 8 Pd. The bonds from the semiconductor to the contact, up to 1.2 times the sum of the covalent radii, are 16 Ga–Pd of 2.49 to 2.51 Å and 2 As–Pd of 2.73 Å. The slab has 30 Å of the semiconductor under 15 Å of the contact. The contact's far face is held on the strained crystal's sites, and is bare. The clean slab is calculated without spin, though r²SCAN would give the contact moments of up to 0.5 μB an atom, which the real metal lacks. Hydrogen closes 6 of the 8 bonds of the semiconductor's far face, and lone pairs fill the rest. The learned potential PET-MAD searched over where each crystal ends and how the two lie, with single atoms of Pd added or removed, and r²SCAN relaxed 3 of its lowest structures. The lowest that stayed abrupt was taken, with chemical potentials in the middle of their range. Short anneals with that potential then found no lower arrangement of the same atoms. The search may have missed a lower structure, and kept only abrupt ones, so any mixing or further reaction of the two crystals is left out. The structure wasn't compared with a measured one.", "definitions": "The segregation energy is that of the cell with In on the lowest site found at the interface, less that with it on the lowest found in one side's interior, both in place of Ga. It is negative where the dopant prefers the interface, which reaches from about 3.9 Å under the boundary to 3.6 Å over it. The boundary is the height at which GaAs, below, meets Pd. The energies in sites count from that lowest site at the interface. Every cell is neutral and has one dopant, so in an interior too the dopants form a sheet. Its carriers can pass to the other side, 1 to 2 nm away, so that reference isn't a bulk crystal's at a set Fermi level. The shift is the doped cell's barrier for electrons less the clean cell's, from the electrostatic potential at the deep atoms of each side, so that it includes any band bending in the first 1 to 2 nm. The barrier for holes changes by as much the other way. A barrier lies between the Fermi level and a band edge of bulk GaAs, and is negative where the Fermi level is in that band. It wasn't tried in place of As or Pd or as an interstitial, where it may lie lower.", "warnings": ["HSE06 had a coarse k-mesh here, on which other contacts' shifts were up to about 0.1 eV off.", "Some of these results are doubtful; see the notes after them."], "dopant_density_in_1e14_per_cm2": 1.56, "segregation_energy_eV": {"from the interior of GaAs": {"r2SCAN": -0.09, "HSE06": -0.09}}, "electron_barrier_shift_eV": {"r2SCAN": 0.04, "HSE06": 0.02}, "lowest_site_at_the_interface": {"relaxed_in": "r2SCAN", "place": "the third atomic layer of GaAs", "sort": "in place of Ga", "height_over_the_boundary_A": -3.5, "neighbours": "4 As at 2.60 to 2.61 Å", "replaces_atom": 100}, "barriers_eV": {"r2SCAN": {"clean": {"for electrons": 0.55, "for holes": 0.41}, "doped": {"for electrons": 0.59, "for holes": 0.37}}, "HSE06": {"clean": {"for electrons": 0.79, "for holes": 0.56}, "doped": {"for electrons": 0.81, "for holes": 0.54}}}, "at_a_lower_density_in_r2SCAN": {"dopant_density_in_1e14_per_cm2": 0.78, "segregation_energy_eV": {"from the interior of GaAs": -0.08}, "electron_barrier_shift_eV": 0.02, "neighbours_at_the_interface": "4 As at 2.61 to 2.62 Å"}, "sites": [{"relaxed_in": "r2SCAN", "place": "the interior of GaAs", "sort": "in place of Ga", "height_over_the_boundary_A": -14.9, "neighbours": "4 As at 2.59 Å", "replaces_atom": 61, "counts_as_the_interface": false, "energy_eV": {"r2SCAN": 0.09, "HSE06": 0.09}}, {"relaxed_in": "r2SCAN", "place": "the seventh atomic layer of GaAs", "sort": "in place of Ga", "height_over_the_boundary_A": -9.3, "neighbours": "4 As at 2.59 Å", "replaces_atom": 65, "counts_as_the_interface": false, "energy_eV": {"r2SCAN": 0.07}}, {"relaxed_in": "r2SCAN", "place": "the third atomic layer of GaAs", "sort": "in place of Ga", "height_over_the_boundary_A": -3.5, "neighbours": "4 As at 2.60 to 2.61 Å", "replaces_atom": 100, "counts_as_the_interface": true, "energy_eV": {"r2SCAN": 0.0, "HSE06": 0.0}, "electron_barrier_shift_eV": {"r2SCAN": 0.04, "HSE06": 0.02}}, {"relaxed_in": "r2SCAN", "place": "the first atomic layer of GaAs", "sort": "in place of Ga", "height_over_the_boundary_A": -0.9, "neighbours": "2 As at 2.57 to 2.63 Å and 4 Pd at 2.65 to 2.68 Å", "replaces_atom": 82, "counts_as_the_interface": true, "energy_eV": {"r2SCAN": 0.14, "HSE06": 0.19}, "electron_barrier_shift_eV": {"r2SCAN": 0.06, "HSE06": 0.05}}], "change_in_an_electrons_potential_energy": {"about": "In r²SCAN, with the dopant on that lowest site: the median over the other atoms in slices of 4 Å, against the deep atoms of GaAs.", "height_over_the_boundary_A": [-30, -26, -22, -18, -14, -10, -6, -2, 2, 6, 9, 14], "eV": [0.0, 0.0, 0.0, 0.0, 0.0, 0.0, 0.0, 0.01, -0.05, -0.04, -0.04, -0.04]}, "structures": {"about": "Cartesian positions in Å, both relaxed in r²SCAN. The doped one has the lowest site at the interface, and began from PET-MAD's relaxed structure. Atoms count from 1.", "cell": [[8.0141, 0.0, 0.0], [0.0, 8.0141, 0.0], [0.0, 0.0, 60.3954]], "boundary_z": 38.11, "held_atoms": [1, 2, 8, 9, 15, 16, 22, 23, 29, 30, 31, 32, 33, 34, 123, 124, 129, 130, 135, 136, 141, 142, 147, 148, 153, 154, 159, 160, 165, 166], "clean": ["As 1.993 0.056 7.398", "Ga 4.170 4.029 9.005", "As 3.997 6.028 10.418", "Ga 6.000 1.987 11.835", "As 6.000 4.011 13.237", "Ga 8.012 0.005 14.670", "As 8.003 2.008 16.088", "As 1.992 3.876 7.787", "Ga 3.823 0.022 9.005", "As 3.997 2.021 10.418", "Ga 6.000 6.035 11.837", "As 6.000 0.005 13.268", "Ga 7.995 4.012 14.670", "As 8.003 6.015 16.088", "As 6.001 7.883 7.787", "Ga 7.829 4.029 9.005", "As 8.004 6.028 10.418", "Ga 1.993 2.028 11.837", "As 1.993 4.012 13.269", "Ga 3.988 0.005 14.670", "As 3.997 2.009 16.088", "As 6.000 4.062 7.398", "Ga 0.164 0.022 9.005", "As 8.004 2.021 10.418", "Ga 1.993 5.994 11.836", "As 1.993 0.004 13.238", "Ga 4.006 4.012 14.670", "As 3.997 6.016 16.088", "H 1.991 6.561 7.277", "H 1.995 4.652 6.500", "H 1.991 2.508 7.155", "H 6.002 6.514 7.157", "H 6.001 0.644 6.500", "H 6.000 2.554 7.277", "Ga 1.993 6.013 17.504", "As 1.993 0.005 18.920", "Ga 3.997 4.012 20.340", "As 3.995 6.015 21.758", "Ga 6.001 2.008 23.172", "As 6.001 4.011 24.589", "Ga 8.000 0.004 26.012", "As 7.997 2.008 27.430", "Ga 1.994 6.014 28.832", "As 1.994 0.004 30.244", "Ga 3.975 4.011 31.685", "Ga 1.993 2.011 17.505", "As 1.993 4.012 18.924", "Ga 3.995 0.005 20.340", "As 3.995 2.008 21.758", "Ga 6.001 6.015 23.173", "As 6.001 0.004 24.589", "Ga 7.999 4.011 26.012", "As 7.997 6.015 27.430", "Ga 1.994 2.008 28.832", "As 1.994 4.011 30.244", "Ga 3.975 0.004 31.685", "Ga 6.000 6.018 17.506", "As 6.000 0.005 18.926", "Ga 8.004 4.012 20.340", "As 8.006 6.015 21.758", "Ga 1.994 2.008 23.179", "As 1.994 4.011 24.599", "Ga 4.002 0.004 26.012", "As 4.005 2.008 27.430", "Ga 6.001 6.015 28.863", "As 6.001 0.004 30.288", "Ga 0.013 4.011 31.685", "Ga 6.000 2.006 17.506", "As 6.000 4.012 18.922", "Ga 8.006 0.005 20.340", "As 8.006 2.008 21.758", "Ga 1.994 6.015 23.179", "As 1.994 0.004 24.598", "Ga 4.002 4.011 26.012", "As 4.005 6.015 27.430", "Ga 6.001 2.008 28.863", "As 6.001 4.011 30.288", "Ga 0.013 0.004 31.685", "As 3.958 6.014 33.103", "Ga 6.001 2.007 34.446", "As 6.001 4.011 35.834", "Ga 7.901 0.003 37.393", "Pd 1.994 4.010 38.749", "Pd 0.041 4.011 40.828", "Pd 6.001 4.011 42.706", "Pd 7.985 2.007 38.900", "Pd 6.001 2.007 40.862", "Pd 3.982 2.007 42.709", "As 3.958 2.007 33.103", "Ga 6.001 6.014 34.446", "As 6.001 0.004 35.834", "Ga 7.901 4.011 37.393", "Pd 1.994 0.004 38.749", "Pd 0.041 0.004 40.828", "Pd 6.001 0.004 42.706", "Pd 7.985 6.014 38.901", "Pd 6.001 6.014 40.862", "Pd 3.982 6.014 42.709", "As 0.030 6.014 33.103", "Ga 1.994 2.007 34.602", "As 1.994 4.011 36.028", "Ga 4.101 0.003 37.393", "Pd 6.001 4.011 38.994", "Pd 3.948 4.011 40.828", "Pd 1.994 4.011 42.726", "Pd 4.018 2.007 38.900", "Pd 1.994 2.007 40.792", "Pd 0.006 2.007 42.709", "As 0.030 2.007 33.103", "Ga 1.994 6.014 34.602", "As 1.994 0.004 36.028", "Ga 4.101 4.011 37.393", "Pd 6.001 0.004 38.994", "Pd 3.948 0.004 40.828", "Pd 1.994 0.004 42.726", "Pd 4.018 6.014 38.901", "Pd 1.994 6.014 40.792", "Pd 0.006 6.014 42.709", "Pd 8.005 4.010 44.576", "Pd 6.001 4.010 46.434", "Pd 4.000 4.010 48.311", "Pd 1.995 4.010 50.174", "Pd 8.005 4.010 52.024", "Pd 6.000 4.010 53.895", "Pd 6.001 2.007 44.566", "Pd 4.003 2.007 46.442", "Pd 1.994 2.007 48.308", "Pd 8.005 2.006 50.171", "Pd 6.001 2.006 52.024", "Pd 3.997 2.006 53.895", "Pd 8.005 0.003 44.576", "Pd 6.001 0.003 46.434", "Pd 4.000 0.003 48.311", "Pd 1.995 0.003 50.174", "Pd 8.005 0.003 52.024", "Pd 6.000 0.003 53.895", "Pd 6.001 6.014 44.566", "Pd 4.003 6.014 46.442", "Pd 1.994 6.014 48.308", "Pd 8.005 6.014 50.171", "Pd 6.001 6.013 52.024", "Pd 3.997 6.013 53.895", "Pd 3.998 4.010 44.576", "Pd 1.994 4.010 46.443", "Pd 8.003 4.010 48.311", "Pd 6.002 4.010 50.176", "Pd 3.998 4.010 52.024", "Pd 1.993 4.010 53.895", "Pd 1.994 2.007 44.590", "Pd 8.000 2.007 46.442", "Pd 6.002 2.007 48.309", "Pd 3.998 2.006 50.171", "Pd 1.994 2.006 52.024", "Pd 8.004 2.006 53.895", "Pd 3.998 0.003 44.576", "Pd 1.994 0.003 46.443", "Pd 8.003 0.003 48.311", "Pd 6.002 0.003 50.176", "Pd 3.998 0.003 52.024", "Pd 1.993 0.003 53.895", "Pd 1.994 6.014 44.590", "Pd 8.000 6.014 46.442", "Pd 6.002 6.014 48.309", "Pd 3.998 6.014 50.171", "Pd 1.994 6.013 52.024", "Pd 8.004 6.013 53.895"], "doped": ["As 1.993 0.056 7.260", "Ga 4.170 4.029 8.866", "As 3.997 6.028 10.280", "Ga 6.001 1.987 11.698", "As 6.001 4.011 13.100", "Ga 8.013 0.005 14.533", "As 8.005 2.009 15.952", "As 1.992 3.876 7.648", "Ga 3.823 0.022 8.867", "As 3.997 2.021 10.280", "Ga 6.000 6.035 11.699", "As 6.001 0.005 13.131", "Ga 7.996 4.012 14.533", "As 8.005 6.016 15.951", "As 6.001 7.883 7.649", "Ga 7.829 4.029 8.867", "As 8.004 6.028 10.280", "Ga 1.994 2.028 11.699", "As 1.994 4.011 13.131", "Ga 3.989 0.005 14.533", "As 3.998 2.009 15.952", "As 6.000 4.062 7.260", "Ga 0.164 0.022 8.867", "As 8.004 2.021 10.280", "Ga 1.994 5.994 11.698", "As 1.994 0.004 13.100", "Ga 4.007 4.012 14.533", "As 3.999 6.016 15.951", "H 1.991 6.561 7.139", "H 1.995 4.652 6.362", "H 1.991 2.508 7.017", "H 6.002 6.514 7.019", "H 6.001 0.644 6.362", "H 6.000 2.554 7.139", "Ga 1.995 6.013 17.368", "As 1.995 0.004 18.785", "Ga 3.999 4.013 20.205", "As 3.998 6.015 21.625", "Ga 6.003 2.008 23.038", "As 6.003 4.009 24.457", "Ga 8.004 0.009 25.878", "As 7.999 2.008 27.306", "Ga 1.995 6.015 28.702", "As 1.995 -0.002 30.123", "Ga 3.987 4.034 31.552", "Ga 1.995 2.011 17.370", "As 1.995 4.012 18.789", "Ga 3.997 0.004 20.205", "As 3.999 2.008 21.621", "Ga 6.003 6.015 23.042", "As 6.003 0.007 24.458", "Ga 8.004 4.007 25.878", "As 8.006 6.015 27.286", "Ga 1.995 2.008 28.714", "As 1.995 4.017 30.123", "Ga 3.988 -0.019 31.553", "Ga 6.002 6.018 17.369", "As 6.002 0.004 18.790", "Ga 8.005 4.013 20.205", "As 8.007 6.015 21.625", "Ga 1.996 2.008 23.039", "As 1.996 4.007 24.462", "Ga 4.001 0.009 25.878", "As 4.006 2.008 27.306", "Ga 6.003 6.015 28.700", "As 6.002 -0.020 30.142", "Ga 0.002 4.034 31.553", "Ga 6.002 2.006 17.370", "As 6.002 4.013 18.786", "Ga 8.007 0.004 20.205", "As 8.006 2.008 21.621", "Ga 1.996 6.015 23.047", "As 1.996 0.008 24.461", "Ga 4.001 4.007 25.878", "As 3.999 6.015 27.286", "Ga 6.002 2.007 28.743", "As 6.002 4.035 30.142", "Ga 0.003 -0.019 31.553", "As 3.952 6.014 33.017", "Ga 6.002 2.007 34.328", "As 6.001 4.002 35.738", "Ga 7.848 0.002 37.373", "Pd 1.994 4.022 38.719", "Pd 0.055 4.007 40.822", "Pd 6.001 4.008 42.698", "Pd 7.981 2.006 38.880", "Pd 6.001 2.006 40.863", "Pd 3.977 2.006 42.705", "As 4.030 2.007 32.920", "Ga 6.001 6.014 34.357", "As 6.001 0.012 35.737", "Ga 7.849 4.011 37.373", "Pd 1.994 -0.009 38.718", "Pd 0.055 0.005 40.822", "Pd 6.001 0.004 42.698", "Pd 7.972 6.014 38.890", "Pd 6.001 6.013 40.865", "Pd 3.979 6.013 42.705", "As 0.035 6.015 33.016", "In 1.995 2.008 34.556", "As 1.994 4.107 36.087", "Ga 4.154 0.002 37.373", "Pd 6.001 4.007 39.030", "Pd 3.933 4.007 40.821", "Pd 1.994 4.008 42.723", "Pd 4.020 2.006 38.880", "Pd 1.994 2.006 40.769", "Pd 0.010 2.006 42.705", "As -0.041 2.008 32.920", "Ga 1.993 6.014 34.548", "As 1.994 -0.092 36.086", "Ga 4.154 4.011 37.373", "Pd 6.001 0.006 39.030", "Pd 3.933 0.005 40.822", "Pd 1.994 0.005 42.723", "Pd 4.029 6.013 38.890", "Pd 1.994 6.013 40.780", "Pd 0.009 6.013 42.704", "Pd 8.005 4.010 44.572", "Pd 6.001 4.010 46.430", "Pd 4.000 4.010 48.309", "Pd 1.994 4.010 50.173", "Pd 8.005 4.010 52.024", "Pd 6.000 4.010 53.895", "Pd 6.001 2.006 44.560", "Pd 4.004 2.006 46.440", "Pd 1.994 2.006 48.306", "Pd 8.005 2.006 50.171", "Pd 6.001 2.006 52.024", "Pd 3.997 2.006 53.895", "Pd 8.005 0.003 44.572", "Pd 6.001 0.003 46.430", "Pd 4.000 0.003 48.309", "Pd 1.994 0.003 50.173", "Pd 8.005 0.003 52.024", "Pd 6.000 0.003 53.895", "Pd 6.001 6.013 44.558", "Pd 4.004 6.013 46.439", "Pd 1.994 6.013 48.307", "Pd 8.005 6.013 50.171", "Pd 6.001 6.013 52.024", "Pd 3.997 6.013 53.895", "Pd 3.997 4.010 44.572", "Pd 1.994 4.010 46.441", "Pd 8.002 4.010 48.309", "Pd 6.001 4.010 50.176", "Pd 3.998 4.010 52.024", "Pd 1.993 4.010 53.895", "Pd 1.994 2.006 44.590", "Pd 7.998 2.006 46.440", "Pd 6.001 2.006 48.308", "Pd 3.998 2.006 50.171", "Pd 1.994 2.006 52.024", "Pd 8.004 2.006 53.895", "Pd 3.997 0.003 44.572", "Pd 1.994 0.002 46.441", "Pd 8.002 0.003 48.309", "Pd 6.001 0.003 50.176", "Pd 3.998 0.003 52.024", "Pd 1.993 0.003 53.895", "Pd 1.994 6.013 44.588", "Pd 7.998 6.013 46.439", "Pd 6.001 6.013 48.308", "Pd 3.998 6.013 50.171", "Pd 1.994 6.013 52.024", "Pd 8.004 6.013 53.895"]}, "notes_on_the_results": {"warnings": ["With spin, a site in the third atomic layer of GaAs kept a moment, but the metal turned magnetic too. It is given without spin, and so lies somewhat too high."]}, "run_times": ["r²SCAN relaxation in our DFT code, 5 runs (166 atoms): 557 to 912 s each on 16 vCPUs (AMD EPYC).", "search of the dopant's sites with the learned potential PET-MAD (166 atoms): 367 s on 16 vCPUs (AMD EPYC).", "r²SCAN single point in our DFT code, 8 runs (166 atoms): 336 to 894 s each on 32 vCPUs (AMD EPYC).", "HSE06 single point in our DFT code, 8 runs (166 atoms): 502 to 614 s each on 32 vCPUs (AMD EPYC, Intel Xeon).", "r²SCAN single point in our DFT code, 8 runs (166 atoms): 141 to 187 s each on 16 vCPUs (AMD EPYC).", "r²SCAN relaxation in our DFT code, 3 runs (332 atoms): 648 to 1,012 s each on 32 vCPUs (AMD EPYC).", "run in our DFT code that needed a larger machine, 3 runs (332 atoms): 347 to 1,075 s each on 32 vCPUs (AMD EPYC).", "run in our DFT code that needed a larger machine (332 atoms): 248 s on 60 vCPUs (AMD EPYC).", "r²SCAN single point in our DFT code, 3 runs (332 atoms): 554 to 1,172 s each on 60 vCPUs (AMD EPYC, Intel Xeon).", "r²SCAN band edges of a bulk crystal in our DFT code, 2 runs (2 atoms): 5 to 7 s each on 16 vCPUs (AMD EPYC).", "HSE06 band edges of a bulk crystal in our DFT code (2 atoms): 8 s on 16 vCPUs (AMD EPYC)."]}